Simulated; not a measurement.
{"formula": "VO", "space_group": "Pmmn", "property": "band gap", "method": {"name": "HSE06, without phonons or spin–orbit coupling", "program": "dft", "known_error": "In our tests on seven magnetic oxides of Ti or V, HSE06's gap was 0.9 to 2.2 eV wider than the measured one."}, "notes": ["Whether the gap is direct is judged in the zone of the magnetic cell, which is twice as large as the crystal's primitive cell and folds its bands.", "Excitations within a partly filled d shell can absorb light far below this gap.", "The remaining notes are on the crystal's structure and ground state.", "r²SCAN+U can choose the wrong magnetic order, or give one to a crystal that really has none."], "caution": "The crystal's structure or ground state is in some doubt; see the notes after the results.", "structure": {"origin_choice": 2, "cell": {"a": 3.149, "b": 4.299, "c": 2.958}, "sites": [["V", "2a", 0.25, 0.25, 0.2146], ["O", "2b", 0.25, 0.75, 0.2818]], "relaxed_in": "r²SCAN+U (U = 1 eV on V)", "starting_structure": "a calculated one from the Materials Project"}, "values": {"band_gap_eV": 3.16, "gap_type": "indirect", "least_direct_gap_eV": 3.63, "sizes_of_the_largest_moments_within_atomic_spheres_μB": {"V": 2.17}}, "ground_state": {"method": "r²SCAN+U", "program": "dft", "energy_above_hull_meV_per_atom": 0, "band_gap_eV": 2.28, "magnetic_order": "antiferromagnetic"}, "notes_on_the_results": {"notes": ["The remaining notes are on the crystal's structure and ground state.", "The crystal's relaxation began in space group P4/nmm with 4 atoms in the primitive cell, and didn't keep that symmetry.", "The lowest calculated mixture of competing phases rests on the fitted energy of V, with which that metal's compounds are usually off by 0.1 eV for each of its atoms, and seldom by over 0.3. Alloys and other metal-rich compounds of V are left out in r²SCAN+U, and one of them might lower the mixture."]}, "run_times": {"this_property": ["HSE06 single point with band energies (8 atoms, 108 k-points, bands at 13 k-points, spin-polarised): 15 s on 16 vCPUs (AMD EPYC)."]}}